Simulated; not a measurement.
{"formula": "Ac2MgHfS6", "space_group": "P2_1/c", "property": "electric field gradients and quadrupole couplings", "method": {"name": "r²SCAN", "program": "dft", "known_error": "In our tests on 74 crystals, 83 quadrupole couplings of various elements lay typically 10% from the measured ones, and within 25% four times in five, though small ones can be far off."}, "notes": ["The gradients are for atoms at rest. Vzz is the tensor's principal value of largest size. A coupling is the size of eQVzz/h, for the isotope's tabulated quadrupole moment Q (Stone, IAEA, INDC(NDS)-0833, 2021). A site's number counts its element's sites in the structure's order.", "Spin–orbit coupling is left out, which can move the gradients at and beside Hf. In our tests it moved some heavy elements' by next to nothing, and Bi's in Bi₂Se₃ by over half.", "We haven't compared a gradient at Ac with measurement, so the known error doesn't cover it.", "The remaining notes are on the crystal's structure and ground state.", "The gap in r²SCAN is typically 20 to 30% too narrow, by our tests."], "caution": "Some of these results are doubtful; see the notes after them.", "structure": {"cell": {"a": 6.728, "b": 7.266, "c": 11.789, "beta": 124.45}, "sites": [["Mg", "2a", 0, 0, 0], ["Ac", "4e", 0.2228, 0.0859, 0.7489], ["Hf", "2d", 0.5, 0, 0.5], ["S", "4e", 0.1429, 0.1895, 0.4509], ["S", "4e", 0.2653, 0.6982, 0.4505], ["S", "4e", 0.3483, 0.0201, 0.2503]], "relaxed_in": "r²SCAN", "starting_structure": "a calculated one from the Alexandria database"}, "values": {"sites": {"Mg": {"Vzz_1e21_V_per_m2": 0.65, "asymmetry": 0.84, "Vzz_axis": "at 89° to its shortest bond (to S)", "isotope": "25Mg", "quadrupole_coupling_size_MHz": 3.11, "highest_NQR_line_MHz": 0.845}, "Ac": {"Vzz_1e21_V_per_m2": -14.3, "asymmetry": 0.38}, "Hf": {"Vzz_1e21_V_per_m2": 7.88, "asymmetry": 0.35, "isotope": "177Hf", "quadrupole_coupling_size_MHz": 642, "highest_NQR_line_MHz": 136}, "S1": {"Vzz_1e21_V_per_m2": -2.57, "asymmetry": 0.14, "isotope": "33S", "quadrupole_coupling_size_MHz": 4.3, "highest_NQR_line_MHz": 2.16}, "S2": {"Vzz_1e21_V_per_m2": -3.19, "asymmetry": 0.42, "isotope": "33S", "quadrupole_coupling_size_MHz": 5.36, "highest_NQR_line_MHz": 2.75}, "S3": {"Vzz_1e21_V_per_m2": -1.7, "asymmetry": 0.65, "isotope": "33S", "quadrupole_coupling_size_MHz": 2.86, "highest_NQR_line_MHz": 1.53}}}, "ground_state": {"method": "r²SCAN", "program": "dft", "energy_above_hull_meV_per_atom": 0, "magnetic_order": "none"}, "notes_on_the_results": {"notes": ["Where the asymmetry is near 1, Vzz's sign and axis say little."]}, "run_times": {"this_property": ["r²SCAN single point with electric field gradients (20 atoms, 90 k-points): 35 s on 16 vCPUs (Intel Xeon)."]}}